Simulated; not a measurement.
{"formula": "Tl2AgCeCl6", "space_group": "P2_1/c", "property": "electric field gradients and quadrupole couplings", "method": {"name": "r²SCAN+U (U = 1 eV on Ce)", "program": "dft", "known_error": "In our tests on 74 crystals, none a known magnet or with a U, 83 quadrupole couplings lay typically 10% from the measured ones, but small ones can be far off, and in four salts with nearly degenerate d orbitals Fe's Mössbauer splittings were mostly 1.6 to 3 times too large."}, "notes": ["The gradients are for atoms at rest. Vzz is the tensor's principal value of largest size. A coupling is the size of eQVzz/h, for the isotope's tabulated quadrupole moment Q (Stone, IAEA, INDC(NDS)-0833, 2021). A site's number counts its element's sites in the structure's order.", "Spin–orbit coupling is left out, which can move the gradients at and beside Tl and Ce. In our tests it moved some heavy elements' by next to nothing, and Bi's in Bi₂Se₃ by over half.", "We haven't compared a gradient at Tl with measurement, so the known error doesn't cover it.", "The gradients are those of the magnetic state, whose order, uneven filling of the orbitals or slight distortion can give a site a gradient or an asymmetry that the structure's symmetry forbids. Where it makes a site's atoms differ, the largest is given. An NQR line leaves out the hyperfine field of that order, which would split it.", "The remaining notes are on the crystal's structure and ground state.", "In our tests on UO₂, CeO₂ and CeF₃, the gap in r²SCAN+U was about 1 to 3 eV too narrow (against the measured gaps in Chen and Kaltsoyannis, J. Phys. Chem. C 126, 11426, 2022; Lukens et al., Chemical Science, 2023; and Itoh et al., Journal of Luminescence, 2009).", "r²SCAN+U can choose the wrong magnetic order, or give one to a crystal that really has none."], "caution": "Some of these results are doubtful; see the notes after them.", "values": {"sites": {"Tl": {"Vzz_1e21_V_per_m2": -3.5, "asymmetry": 0.24}, "Ag": {"Vzz_1e21_V_per_m2": 1.29, "asymmetry": 0.98}, "Ce": {"Vzz_1e21_V_per_m2": null}, "Cl1": {"Vzz_1e21_V_per_m2": 3.52, "asymmetry": 0.09, "Vzz_axis": "towards a neighbouring Ag", "isotope": "35Cl", "quadrupole_coupling_size_MHz": 6.95, "highest_NQR_line_MHz": 3.48}, "Cl2": {"Vzz_1e21_V_per_m2": 3.87, "asymmetry": 0.08, "Vzz_axis": "at 13° to its shortest bond (to Ce)", "isotope": "35Cl", "quadrupole_coupling_size_MHz": 7.65, "highest_NQR_line_MHz": 3.83}, "Cl3": {"Vzz_1e21_V_per_m2": 3.85, "asymmetry": 0.71, "Vzz_axis": "towards a neighbouring Ag", "isotope": "35Cl", "quadrupole_coupling_size_MHz": 7.61, "highest_NQR_line_MHz": 4.11}}}, "structure": {"cell": {"a": 7.292, "b": 7.739, "c": 12.68, "beta": 123.79}, "sites": [["Tl", "4e", 0.2211, 0.075, 0.7471], ["Ag", "2a", 0, 0, 0], ["Ce", "2d", 0.5, 0, 0.5], ["Cl", "4e", 0.1429, 0.1936, 0.4528], ["Cl", "4e", 0.2612, 0.6991, 0.4519], ["Cl", "4e", 0.3474, 0.0222, 0.2465]], "relaxed_in": "r²SCAN+U (U = 1 eV on Ce)", "starting_structure": "a calculated one from the Alexandria database"}, "ground_state": {"method": "r²SCAN+U", "program": "dft", "energy_above_hull_meV_per_atom": 34, "magnetic_order": "ferromagnetic", "kind_of_order_is_decided_in_this_method": false}, "notes_on_the_results": {"notes": ["In 10²¹ V/m², Vzz comes out as +0.58 (asymmetry 0.31) at Ce. That isn't given as a value, since the f shell may be partly filled, and this calculation can't be relied on for which of its orbitals are filled.", "By Löwdin's projections, Cl1's p orbital along the axis of Vzz holds 1.79 electrons, and the two across it 1.84 each on average; Cl2's p orbital along the axis of Vzz holds 1.79 electrons, and the two across it 1.85 each on average; Cl3's p orbital along the axis of Vzz holds 1.79 electrons, and the two across it 1.84 each on average. These counts move charge from anions to cations, so they compare only between sites with like neighbours, and to about 0.03 electron. In our tests an imbalance of under 0.2 electron followed the gradient poorly.", "Where the asymmetry is near 1, Vzz's sign and axis say little.", "The remaining notes are on the crystal's structure and ground state.", "The magnetic order is undecided, since the lowest states are too close to rank with confidence. The spins lie 7.3 Å or more apart and hardly couple, so they would be paramagnetic at all but the lowest temperatures.", "The electrons with a U may settle in several states, and this is the lowest that a search found in this cell."]}, "run_times": {"this_property": ["r²SCAN+U single point with electric field gradients (20 atoms, 72 k-points, spin-polarised): 81 s on 16 vCPUs (Intel Xeon).", "r²SCAN+U single point (20 atoms, 72 k-points, spin-polarised): 1.9 min on 16 vCPUs (Intel Xeon).", "Together these used 53 vCPU-minutes."]}}